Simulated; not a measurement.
{"formula": "RbGe3P3", "space_group": "Pmc2_1", "property": "effective masses", "method": {"name": "r²SCAN+rVV10 without spin–orbit coupling or phonons, as the bare bands' conductivity masses, averaged over each edge's carriers at 300 K", "program": "The DFT code and BoltzTraP2 26.3.1", "known_error": "In our tests against HSE06 with spin–orbit coupling, r²SCAN's mean masses were 8% off for the electrons of 12 semiconductors and 13% off for the holes of nine, which were mostly too light."}, "notes": ["A carrier's mass is the harmonic mean over directions.", "The distance to the next band is the least at one k-point, among the states within 0.1 eV of the edge.", "Coordinates of k are in the reciprocal axes of the conventional cell.", "The remaining notes are on the crystal's structure and ground state.", "The gap in r²SCAN+rVV10 is typically 20 to 30% too narrow, by our tests."], "caution": "The crystal's structure or ground state is in some doubt; see the notes after the results.", "structure": {"cell": {"a": 3.645, "b": 9.448, "c": 10.703}, "sites": [["Rb", "2a", 0, 0.112, 0], ["Ge", "2a", 0, 0.2477, 0.3007], ["Ge", "2a", 0, 0.5061, 0.3624], ["Ge", "2b", 0.5, 0.3474, 0.5911], ["P", "2a", 0, 0.3017, 0.7217], ["P", "2b", 0.5, 0.1804, 0.4331], ["P", "2b", 0.5, 0.4311, 0.9942]], "relaxed_in": "r²SCAN+rVV10", "starting_structure": "a calculated one, made by putting other elements into a structure from the Materials Project or the Crystallography Open Database and relaxing it with the learned potential PET-OMat"}, "values": {"electron_mass_mₑ": 0.49, "electron_masses_by_direction_mₑ": {"along c": 0.35, "along a": 0.46, "along b": 0.88}, "electron_density_of_states_mass_mₑ": 0.5, "effective_density_of_conduction_states_at_300_K_per_cm3": 9e+18, "conduction_bottom_at": "zone-boundary point k = (0.5, 0, 0)", "distance_to_the_next_conduction_band_eV": 0.77, "hole_mass_mₑ": 1.0, "hole_masses_by_direction_mₑ": {"along c": 0.51, "along a": 1.5, "along b": 3.2}, "hole_density_of_states_mass_mₑ": 2.0, "effective_density_of_valence_states_at_300_K_per_cm3": 6.9e+19, "valence_top_at": "near k = (0, 0, 0.39)", "distance_to_the_next_valence_band_eV": 0.0}, "ground_state": {"method": "r²SCAN+rVV10", "program": "dft", "energy_above_hull_meV_per_atom": 16, "magnetic_order": "none"}, "notes_on_the_results": {"notes": ["The remaining notes are on the crystal's structure and ground state.", "The crystal lies 16 meV per atom above another structure of this formula, one built by analogy with a form of RbGe₃As₃, in space group Pnma."]}, "run_times": {"this_property": ["r²SCAN+rVV10 single point with band energies, 6 runs (14 atoms, 32 k-points): from 8 s (bands at 36 k-points) to 1.8 min (bands at 180 k-points) on 16 vCPUs (Intel Xeon), summing to 4.1 min.", "r²SCAN+rVV10 single point with band energies (14 atoms, 32 k-points, bands at 1 k-point): 17 s on 4 vCPUs (Intel Xeon).", "BoltzTraP2, band interpolation and Boltzmann transport (14 atoms, 4 bands, 672 irreducible k-points): 12 s on 4 vCPUs (AMD EPYC).", "Together these used 67 vCPU-minutes."]}}